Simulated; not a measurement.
{"formula": "BaCa2Te3", "space_group": "P-3m1", "property": "spin–orbit splittings at the band edges", "method": {"name": "r²SCAN with spin–orbit coupling", "program": "dft", "known_error": "In our tests on 11 semiconductors with no atom heavier than tellurium, r²SCAN's split-off energies were typically 5% under the measured ones (in Carrier and Wei, arXiv:cond-mat/0403409), while its gaps are usually too narrow, and its spin splittings have had only one test against measurement (Sakano et al., arXiv:1205.3005)."}, "notes": ["The bands, and so the gap, were made self-consistent with spin–orbit coupling, with no atom moved.", "The crystal has an inversion, which with time reversal keeps every level twofold, so no band's spins are split.", "The remaining notes are on the crystal's structure and ground state.", "The gap in r²SCAN+rVV10 is typically 20 to 30% too narrow, by our tests.", "With spin–orbit coupling a gap in r²SCAN+rVV10 is usually too narrow, so it needn't be nearer the real one than the gap without."], "values": {"r²SCAN_gap_without_the_coupling_eV": 1.77, "r²SCAN_gap_with_the_coupling_eV": 1.53, "valence_top_at": "Γ", "conduction_bottom_at": "M", "valence_spin_splitting_meV": 0, "valence_spin_splitting_coefficient_α_eV_Å": 0, "conduction_spin_splitting_meV": 0, "conduction_spin_splitting_coefficient_α_eV_Å": 0}, "structure": {"cell": {"a": 4.638, "c": 11.419}, "sites": [["Ba", "1a", 0, 0, 0], ["Ca", "2d", "1/3", "2/3", 0.3439], ["Te", "1b", 0, 0, 0.5], ["Te", "2d", "1/3", "2/3", 0.8104]], "relaxed_in": "r²SCAN+rVV10", "starting_structure": "a calculated one from the Alexandria database"}, "ground_state": {"method": "r²SCAN+rVV10", "program": "dft", "energy_above_hull_meV_per_atom": 25, "magnetic_order": "none"}, "notes_on_the_results": {"notes": ["Without the coupling, the valence edge at Γ has three levels within 79 meV. With it, the second pair of levels there lies 57 meV lower than the first, and the third 887 meV lower. The closest fit to one threefold level has a split-off energy of 856 meV. That doesn't count as a value, since without the coupling another level lies 878 meV lower, and the coupling here may be strong enough to mingle the two.", "Without the coupling, the conduction edge isn't a threefold level that lies clear of the other bands, so it gets no split-off energy."]}, "run_times": {"this_property": ["r²SCAN single point, 2 runs (6 atoms): 5 s (50 k-points) and 10 s (243 k-points) on 4 vCPUs (AMD EPYC).", "r²SCAN single point with band energies, 2 runs (6 atoms, 50 k-points): 7 s (bands at 20 k-points) and 12 s (bands at 52 k-points) on 4 vCPUs (AMD EPYC).", "r²SCAN+SOC single point with band energies (6 atoms, 50 k-points, with a search for the band edges over many further k-points): 8 s on 16 vCPUs (AMD EPYC).", "Together these used 4.4 vCPU-minutes."]}}